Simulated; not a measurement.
{"formula": "Sr6TeSe5", "space_group": "C2/m", "property": "dielectric response", "method": {"name": "r²SCAN perturbation theory for the field, and r²SCAN+rVV10 finite displacements for the vibrations, at 0 K", "program": "dft", "known_error": "In our tests against measurements, in r²SCAN, electronic permittivities of main-group and closed-shell compounds were typically 4% too high (65 crystals), and static ones under 20 were 4% off (85, mostly measured at room temperature)."}, "notes": ["The indices and the reflectance, at normal incidence, hold well below the gap and above the vibrations, and the polarisability is by Clausius and Mossotti's relation. A single permittivity is a mean over directions, and the single index and the reflectance follow from the mean electronic permittivity. The principal indices are listed lowest first, and the birefringence is their spread.", "Tensors have x along a and y in the plane of a and b, and a Born tensor is that of the atom at its site's listed position, with a row for each direction of the field. An element's sites are numbered in the structure's order.", "The listed frequencies are harmonic, at Γ and transverse, with each degenerate set given once. Stability away from Γ wasn't calculated.", "The values leave out spin–orbit coupling.", "The remaining notes are on the crystal's structure and ground state.", "The gap in r²SCAN+rVV10 is typically 20 to 30% too narrow, by our tests.", "With spin–orbit coupling a gap in r²SCAN+rVV10 is usually too narrow, so it needn't be nearer the real one than the gap without."], "values": {"static_permittivity": 10.4, "electronic_permittivity": 4.85, "ionic_permittivity": 5.56, "refractive_index": 2.2, "principal_refractive_indices": [2.201, 2.202, 2.202], "birefringence": 0.001, "reflectance_below_the_gap": 0.141, "electronic_polarisability_Å3_per_formula_unit": 50.7, "static_permittivity_tensor": [[10.4, 0, 0], [0, 10.4, 0], [0, 0, 10.4]], "electronic_permittivity_tensor": [[4.85, 0, 0], [0, 4.85, 0], [0, 0, 4.84]], "born_charges_e": [{"site": "Sr1", "mean": 2.35, "tensor": [[2.38, 0, -0.03], [0, 2.32, 0], [-0.03, 0, 2.36]]}, {"site": "Sr2", "mean": 2.35, "tensor": [[2.33, 0.03, 0.02], [0.03, 2.37, 0.03], [0.01, 0.02, 2.34]]}, {"site": "Te", "mean": -2.17, "tensor": [[-2.18, 0, -0.01], [0, -2.18, 0], [-0.01, 0, -2.16]]}, {"site": "Se1", "mean": -2.38, "tensor": [[-2.39, 0, 0.03], [0, -2.38, 0], [0.03, 0, -2.39]]}, {"site": "Se2", "mean": -2.39, "tensor": [[-2.39, 0, 0], [0, -2.39, 0], [0, 0, -2.38]]}, {"site": "Se3", "mean": -2.38, "tensor": [[-2.38, 0, -0.02], [0, -2.38, 0], [-0.01, 0, -2.39]]}], "infrared_active_frequencies_cm-1": [80, 82, 85, 91, 111, 111, 116, 119, 122, 123, 131, 134, 134, 140, 142, 150, 155, 161], "permittivity_that_each_adds": [0.07, 0.04, 0.03, 0.0, 0.0, 0.03, 0.02, 0.05, 0.25, 0.27, 1.3, 1.18, 1.15, 0.1, 0.2, 0.35, 0.26, 0.25], "other_optical_frequencies_cm-1": [91, 93, 93, 96, 101, 104, 120, 124, 129, 131, 139, 142, 147, 148, 168], "highest_polar_longitudinal_frequency_cm-1": 201}, "structure": {"cell": {"a": 7.737, "b": 13.398, "c": 7.733, "beta": 109.5}, "sites": [["Sr", "4i", 0.2582, 0, 0.7443], ["Sr", "8j", 0.2432, 0.3281, 0.7456], ["Te", "2a", 0, 0, 0], ["Se", "2d", 0, 0.5, 0.5], ["Se", "4g", 0, 0.3333, 0], ["Se", "4h", 0, 0.1649, 0.5]], "relaxed_in": "r²SCAN+rVV10", "starting_structure": "a calculated one from the Alexandria database"}, "ground_state": {"method": "r²SCAN+rVV10", "program": "dft", "energy_above_hull_meV_per_atom": 13, "magnetic_order": "none"}, "notes_on_the_results": {"notes": ["Of the 5.56 that the ions add to the mean permittivity, 1.30 comes from the vibration at 131 cm⁻¹ (kinetic energy 55% Se and 41% Sr), 1.18 from that at 134 cm⁻¹ (60% Se and 35% Sr) and 1.15 from that at 134 cm⁻¹ (58% Sr and 42% Se). The lowest vibration that adds 0.1 or more is at 122 cm⁻¹ (56% Se, 23% Sr and 21% Te), and adds 0.25. The polar vibrations' mean frequency, weighted by what each adds and taken over inverse squares, is 133 cm⁻¹.", "The lowest optical vibration's kinetic energy is 48% Sr and 43% Te, and the highest one's 97% Sr.", "The structure's symmetry forbids piezoelectricity."]}, "run_times": {"this_property": ["r²SCAN+rVV10 finite-difference Γ-point phonons with their ground state (12 atoms, 36 k-points): 83 s on 16 vCPUs (AMD EPYC).", "r²SCAN DFPT permittivity and Born charges with their ground state (12 atoms, 36 k-points, further k-points of its own for the field's response): 36 s on 16 vCPUs (AMD EPYC).", "Together these used 32 vCPU-minutes."]}}